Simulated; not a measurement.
{"formula": "EuIn2Se2S2", "space_group": "Cccm", "property": "band gap", "method": {"name": "HSE06, without phonons or spin–orbit coupling", "program": "our DFT code", "known_error": "In our tests on three rock-salt chalcogenides of divalent europium, HSE06's gap was 1 to 1.5 eV narrower than the measured one, and we have no test on its other compounds."}, "notes": ["Whether the gap is direct is judged in the zone of the magnetic cell, which is twice as large as the crystal's primitive cell and folds its bands.", "With divalent europium this gap depends on the code: VASP's is usually about 0.3 eV narrower than our DFT code's.", "HSE06 with spin–orbit coupling isn't set up here for magnets.", "Spin–orbit coupling, which is left out, may change this gap.", "The remaining notes are on the crystal's structure and ground state.", "r²SCAN can make the volume of a compound of divalent Eu 5% too small.", "r²SCAN puts europium's filled 4f states too high, so the real gap may be much wider than r²SCAN's.", "r²SCAN+rVV10 can choose the wrong magnetic order, or give one to a crystal that really has none."], "structure": {"cell": {"a": 6.675, "b": 10.453, "c": 10.636}, "sites": [["Eu", "4a", 0, 0, 0.25], ["In", "8l", 0.0025, 0.2792, 0], ["Se", "8k", 0.25, 0.25, 0.3154], ["S", "8l", 0.2123, 0.0732, 0]], "relaxed_in": "r²SCAN+rVV10", "starting_structure": "a calculated one, made by putting other elements into a structure from the Materials Project or the Crystallography Open Database and relaxing it with the learned potential PET-OMat"}, "values": {"band_gap_eV": 1.75, "gap_type": "direct", "least_direct_gap_eV": 1.75, "band_gap_with_spin_orbit_eV": null}, "ground_state": {"method": "r²SCAN+rVV10", "program": "our DFT code", "energy_above_hull_meV_per_atom": 10, "band_gap_eV": 0.19, "magnetic_order": "antiferromagnetic"}, "run_times": {"this_property": ["Our DFT code, HSE06 single point with band energies (28 atoms, 12 k-points, bands at 9 k-points, spin-polarised): 87 s on 32 vCPUs (Intel Xeon)."]}}